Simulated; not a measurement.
{"formula": "KCr5S8", "space_group": "C2/m", "property": "a calculation that gave no result", "of": {"calculation": "magnetocrystalline anisotropy", "settings": {"functional": "r2SCAN", "self-consistent": false}}, "method": {"name": "magnetocrystalline anisotropy, for the crystal as relaxed in r²SCAN", "program": "dft"}, "notes": ["The remaining notes are on the crystal's structure and ground state.", "r²SCAN can choose the wrong magnetic order, or give one to a crystal that really has none."], "caution": "The crystal's structure or ground state is in some doubt; see the notes after the results.", "structure": {"cell": {"a": 17.772, "b": 3.489, "c": 8.675, "beta": 105.01}, "sites": [["K", "2a", 0, 0, 0], ["Cr", "2d", 0, 0.5, 0.5], ["Cr", "4i", 0.1571, 0, 0.4785], ["Cr", "4i", 0.2051, 0, 0.8327], ["S", "4i", 0.0746, 0, 0.6541], ["S", "4i", 0.2616, 0, 0.345], ["S", "4i", 0.3293, 0, 0.0141], ["S", "4i", 0.4145, 0, 0.675]], "relaxed_in": "r²SCAN", "starting_structure": "a measured one from the Crystallography Open Database"}, "ground_state": {"method": "r²SCAN", "program": "dft", "energy_above_hull_meV_per_atom": 0, "magnetic_order": "antiferromagnetic"}, "notes_on_the_results": {"notes": ["The anisotropy is not settled, since the spins' response to spin–orbit coupling comes out unstable. An unstable response may be the method's fault, or the calculated collinear order may be no minimum.", "The remaining notes are on the crystal's structure and ground state.", "Against the structure on which the magnetic orders were first compared, the lowest one's relaxation strains the crystal by up to 1.4% and shifts atoms by up to 0.09 Å.", "Without a U, the gap in r²SCAN of a compound with moments on an open d shell can be several times too narrow."]}, "run_times": {"this_calculation": ["r²SCAN single point with force-theorem magnetic anisotropy, stopped by an error, 3 runs (28 atoms, 40 k-points, spin-polarised): 71 s to 2.6 min each on 16 vCPUs (AMD EPYC), summing to 5.1 min."]}}